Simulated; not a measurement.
{"formula": "MgTa2Rh3Sb3", "space_group": "Cc", "property": "orbital make-up of the electronic states", "method": {"name": "r²SCAN, with Löwdin's projections of the states", "program": "our DFT code", "known_error": "In our tests on 61 crystals, our DFT code and VASP agreed within 0.05 eV on a centre and 1 point on a share nine times in ten, but another choice of orbitals often changes a share by 10 to 60% of itself, and typically moves a centre by 0.1 eV, or by 0.3 for an early metal's d and 0.7 for a metal's p."}, "notes": ["Our DFT code projects the states on free atoms' orbitals, made orthogonal by Löwdin's method, and our own script averages over energy, so counts and shares are approximate.", "A shell's centre is the mean energy of the middle 80% of its filled states, over all its element's atoms, and its marks are the means around their 10% and 90% points. Its count includes its share of the bonds, so a formally empty shell has one too.", "Energies are from the valence-band top, and states are counted down to −12 eV, or −17 for Ta 5d, Sb 5s and Sb 5p. A shell may have gaps between its marks, so its centre is a mean and needn't be a level. Weight in a distant band can pull a mark far out, and the centre too.", "The shares of the highest filled and the lowest empty state are means over any states that are degenerate with them. Those within 0.3 eV can differ, since a flatter band nearby can outweigh that state.", "The rest of the states lies in shells that aren't named, such as most elements' outer s, or in no orbital, as between the atoms. Most metals' empty p shells aren't projected on, so their neighbours' counts and shares take in part of that weight.", "These states are calculated without spin–orbit coupling, which would split Sb 5p and Ta 5d."], "caution": "The crystal's structure or ground state is in some doubt; see the notes after the results.", "structure": {"cell": {"a": 7.571, "b": 13.094, "c": 7.573, "beta": 109.58}, "sites": [["Mg", "4a", 0, 0.0849, 0], ["Ta", "4a", 0.0025, 0.2511, 0.5051], ["Ta", "4a", 0.0049, 0.4169, 0.0051], ["Rh", "4a", 0.3646, 0.4068, 0.1146], ["Rh", "4a", 0.3725, 0.2406, 0.6366], ["Rh", "4a", 0.3957, 0.0835, 0.1365], ["Sb", "4a", 0.2441, 0.0784, 0.7566], ["Sb", "4a", 0.2508, 0.247, 0.2576], ["Sb", "4a", 0.2631, 0.419, 0.7482]], "relaxed_in": "r²SCAN", "starting_structure": "a calculated one from the Open Quantum Materials Database"}, "values": {"filled_shells": {"Ta 5d": {"electrons_per_atom": 3.8, "centre_eV": -2.46, "lower_mark_eV": -5.7, "upper_mark_eV": -0.5}, "Rh 4d": {"electrons_per_atom": 8.4, "centre_eV": -3.1, "lower_mark_eV": -4.8, "upper_mark_eV": -1.3}, "Sb 5s": {"electrons_per_atom": 1.5, "centre_eV": -10.09, "lower_mark_eV": -10.9, "upper_mark_eV": -5.8}, "Sb 5p": {"electrons_per_atom": 3.7, "centre_eV": -3.56, "lower_mark_eV": -5.7, "upper_mark_eV": -0.8}}, "shares_within_0.3_eV_of_the_valence_band_top_percent": {"Ta 5d": 41, "Rh 4d": 26, "Sb 5p": 23, "Sb 5s": 1, "the rest": 9}, "shares_within_0.3_eV_of_the_conduction_band_bottom_percent": {"Ta 5d": 74, "Rh 4d": 12, "Sb 5p": 6, "Sb 5s": 4, "the rest": 5}, "shares_of_the_highest_filled_state_percent": {"Ta 5d": 65, "Rh 4d": 17, "Sb 5p": 10, "the rest": 8}, "shares_of_the_lowest_empty_state_percent": {"Ta 5d": 86, "Sb 5s": 5, "Sb 5p": 2, "Rh 4d": 2, "the rest": 4}}, "ground_state": {"method": "r²SCAN", "program": "our DFT code", "energy_above_hull_meV_per_atom": 0, "magnetic_order": "none"}, "notes_on_the_results": {"notes": ["The remaining notes are on the crystal's structure and ground state.", "Without spin–orbit coupling, a narrow gap in r²SCAN of a compound of Sb, Te, Hg or Tl can be too wide as well as too narrow."]}, "run_times": {"this_property": ["Our DFT code, r²SCAN single point with density of states (18 atoms, 4×4×4 k-mesh, 648-point k-mesh for the density of states): 2.6 min on 16 vCPUs (AMD EPYC)."]}}